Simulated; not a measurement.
{"formula": "Rb2Zn2O3", "space_group": "C2/m", "property": "refractive index and optical absorption", "method": {"name": "r²SCAN by independent particles, moved to HSE06's gap, without excitons, local fields, phonons or spin–orbit coupling", "program": "dft", "known_error": "In our tests on 54 crystals with direct gaps over 1.2 eV, it missed the refractive index measured below the gap by 3% on average, while Abbe numbers were about a quarter too high, and absorption near the edge was often only half the measured."}, "notes": ["The onsets share the error of HSE06's gap. In our tests on 31 oxides and halides of Zn, Cd, Ga, In, Ge, Sn or Sb, HSE06's gap was nearly always narrower than the measured one, by 0.55 eV on average.", "The remaining notes are on the crystal's structure and ground state.", "The gap of an oxide of Zn, Cd, In or tetravalent Sn in r²SCAN is often half the real one."], "caution": "The crystal's structure or ground state is in some doubt; see the notes after the results.", "values": {"refractive_index_at_long_wavelengths": 1.82, "electronic_permittivity": 3.32, "refractive_index_at_589_nm": 1.87, "refractive_index_at_589_nm_by_polarisation": {"nearly perpendicular to the ab plane": 1.83, "at 5° from a": 1.89, "along b": 1.9}, "birefringence_at_long_wavelengths": 0.046, "birefringence_at_589_nm": 0.064, "abbe_number": 19, "onset_of_direct_absorption_at_1_per_μm_eV": 3.12, "onset_above_band_gap_eV": 0.05, "onset_of_direct_absorption_at_10_per_μm_eV": 4.27, "direct_absorption_at_589_nm_per_μm": 0, "efficiency_of_an_ideal_solar_cell_0.5_μm_thick_by_direct_absorption_percent": 3.3}, "structure": {"cell": {"a": 11.262, "b": 3.441, "c": 7.134, "beta": 123.92}, "sites": [["Rb", "4i", 0.4325, 0, 0.6532], ["Zn", "4i", 0.1907, 0, 0.0758], ["O", "2a", 0, 0, 0], ["O", "4i", 0.2009, 0, 0.7911]], "relaxed_in": "r²SCAN", "starting_structure": "a calculated one from the Alexandria database"}, "ground_state": {"method": "r²SCAN", "program": "dft", "energy_above_hull_meV_per_atom": 12, "magnetic_order": "none"}, "notes_on_the_results": {"notes": ["Every transition is moved up by 1.06 eV, which makes the least direct gap 3.07 eV, as in HSE06. That is also its band gap.", "The transition across r²SCAN's least direct gap, at Γ, is allowed: its Kane energy 2|p|²/m is 1.19 eV, as a mean over polarisations.", "Some polarisation reaches 1 per μm at 3.07 eV, and at 3.54 eV all of them do, a spread of 0.47 eV. The first polarisation lies along b and the last at 19° from c, 90° apart.", "Up to 10 eV, the mean ε₂, smoothed by 0.1 eV, has peaks of 2.6 at 7.9 eV and 2.3 at 9.1 eV.", "Sunlight (AM1.5G) offers 1.5 mA/cm² above the band gap of 3.07 eV, of which a film 500 nm thick on a mirror, with no reflection at its front, absorbs 1.3. With only the radiative loss of a perfect absorber with that gap, a film's efficiency would be 3.3%.", "The remaining notes are on the crystal's structure and ground state.", "Learned potentials relaxed some other structures of this formula and put them higher, and DFT didn't calculate them, so one may still be lower."]}, "run_times": {"this_property": ["HSE06 single point with band energies (7 atoms, 108 k-points, bands at 3 k-points): 16 s on 16 vCPUs (Intel Xeon).", "r²SCAN single point with independent-particle optics (7 atoms, 144 k-points, 55 bands, k·p interpolation between the k-points): 27 s on 4 vCPUs (Intel Xeon).", "r²SCAN single point with independent-particle optics (7 atoms, 144 k-points, 1 k-point for the optics, 12 empty bands): 12 s on 4 vCPUs (Intel Xeon).", "Together these used 6.9 vCPU-minutes."]}}